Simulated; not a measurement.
{"formula": "Zn3(AsO4)2·4H2O", "space_group": "P-1", "property": "Bader charges", "method": {"name": "r²SCAN, with Bader's analysis of the density", "program": "our DFT code", "known_error": "In our tests on over 100 crystals, our DFT code's and VASP's mean charges of an element differed by 0.01 e in the median, and by about 0.3 e at most, in perchlorates, where our DFT code's match a calculation with all the electrons."}, "notes": ["Sites are numbered by element in the order of the structure's list, and are given only where an element's atoms differ by 0.05 e or more.", "A Bader charge is not an oxidation state: in a salt it's usually smaller, and in an alloy it also counts how the atoms share the space.", "Our own script averages the atoms' charges, and gives any maximum of the density on a bond between two like atoms of a non-metal or metalloid to those atoms.", "The remaining notes are on the crystal's structure and ground state.", "The gap in r²SCAN is typically 20 to 30% too narrow, by our tests."], "structure": {"cell": {"a": 5.412, "b": 5.945, "c": 7.604, "alpha": 92.82, "beta": 94.98, "gamma": 90.96}, "sites": [["Zn", "1a", 0, 0, 0], ["Zn", "2i", 0.3133, 0.2407, 0.3979], ["H", "2i", 0.2462, 0.3949, 0.0312], ["H", "2i", 0.2481, 0.7692, 0.7734], ["H", "2i", 0.264, 0.3005, 0.8342], ["H", "2i", 0.3972, 0.7716, 0.9605], ["As", "2i", 0.164, 0.7391, 0.3696], ["O", "2i", 0.1395, 0.3052, 0.6065], ["O", "2i", 0.1894, 0.9732, 0.2486], ["O", "2i", 0.2291, 0.7617, 0.901], ["O", "2i", 0.2778, 0.5147, 0.2622], ["O", "2i", 0.2747, 0.2587, 0.9583], ["O", "2i", 0.33, 0.8031, 0.5645]], "relaxed_in": "r²SCAN", "starting_structure": "a calculated one from the Materials Project"}, "values": {"mean_charges_e": {"Zn": 1.4, "H": 0.64, "As": 2.83, "O": -1.25}, "charges_of_unlike_sites_e": {"Zn1": 1.44, "Zn2": 1.38}, "mean_basin_volumes_Å3": {"Zn": 10.0, "H": 1.7, "As": 7.5, "O": 15.4}}, "ground_state": {"method": "r²SCAN", "program": "our DFT code", "energy_above_hull_meV_per_atom": 0, "magnetic_order": "none"}, "run_times": {"this_property": ["Our DFT code, r²SCAN single point with Bader charges (25 atoms, 160 k-points): 19 s on 16 vCPUs (AMD EPYC)."]}}